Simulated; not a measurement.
{"formula": "Ba2Cu3O4Br2", "space_group": "I4/mmm", "property": "magnetic ground state among collinear orders", "method": {"name": "r²SCAN+U (U = 3 eV on Cu)", "program": "dft", "known_error": "It can choose the wrong order, or give one to a crystal that really has none, and on three antiferromagnets of divalent Cu in our tests, r²SCAN with a U made the strongest coupling 1.3 to 1.9 times the measured one. Its competing phases and elements may have used one too. Put on one zero, their energies agreed within 0.13 meV per atom in nine of ten, but about one magnetic run in fifty ended in another state."}, "notes": ["The moments are spins alone, and a site's is that within a sphere whose radius is about 0.4 of its atom's shortest bond.", "A label such as Cu1 counts that element's sites, in the structure's order.", "In our tests on ten oxides and oxychlorides of divalent Cu, the gap in r²SCAN with a U missed measured ones by 0.4 eV on average, and was from 1.0 too narrow to 0.4 too wide."], "caution": "Some of these results are doubtful; see the notes after them.", "values": {"magnetic_order": "ferrimagnetic", "kind_of_order_is_decided_in_this_method": false, "net_moment_μB_per_formula_unit": 1.0, "magnetisation_T": 0.051, "site_moments_μB": {"Cu1": 0.68, "Cu2": [0.59, -0.59], "O": 0.08}, "list_of_orders": [{"order": "the ground state's order (spins opposed in half of the Cu1–Cu2 pairs at 2.77 Å, all of the Cu2–Cu2 pairs at 3.92 Å and all at 7.39 Å)", "energy_meV_per_magnetic_atom": -113}, {"order": "spins opposed in 3/4 of the Cu1–Cu2 pairs at 2.77 Å, half of the Cu2–Cu2 pairs at 3.92 Å and half at 7.39 Å", "energy_meV_per_magnetic_atom": -63}, {"order": "spins opposed in half of the Cu1–Cu2 pairs at 2.77 Å, half of the Cu2–Cu2 pairs at 3.92 Å and all at 7.39 Å", "energy_meV_per_magnetic_atom": -55}, {"order": "parallel spins", "energy_meV_per_magnetic_atom": 0}]}, "structure": {"cell": {"a": 5.537, "c": 14.822}, "sites": [["Ba", "4e", 0, 0, 0.3701], ["Cu", "2a", 0, 0, 0], ["Cu", "4c", 0, 0.5, 0], ["O", "8h", 0.2476, 0.2476, 0], ["Br", "4d", 0, 0.5, 0.25]], "relaxed_in": "r²SCAN+U (U = 3 eV on Cu)", "starting_structure": "a measured one from the Crystallography Open Database"}, "ground_state": {"method": "r²SCAN+U", "program": "dft", "energy_above_hull_meV_per_atom": 0}, "notes_on_the_results": {"notes": ["By their coarse meshes of k-points, the list's energies can be several meV off.", "The magnetic order is undecided, since most of the net moment is that of Cu spins, alone or in chains or layers, on which the other spins' couplings largely cancel, and no order was obtained that differs only in that these alternate. The values are for the one that ends lowest. Spins are opposed in half of the Cu1–Cu2 pairs at 2.77 Å and in all of the Cu2–Cu2 pairs at 3.92 Å. The pairs that O bridges at over 140° are Cu–O–Cu at 3.92 Å (179°), all opposed.", "This is the lowest state found from nine collinear starts. The list's distances and energies, per Cu, are from rougher runs with fewer k-points, on the structure relaxed from parallel spins. With the two compared states relaxed and with the full k-points, this state lies 113 meV per Cu below parallel spins. The list leaves out further states, from −55 up. In the list, the state at 0 is a metal.", "The electrons with a U may settle in several states, and this is the lowest that a search found in this cell."]}}